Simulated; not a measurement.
{"film": "amorphous In–Zn oxide (In:Zn = 1:3)", "defect": "one added H", "series": "Added H atoms in amorphous In–Zn oxide (In:Zn = 1:3), from site to site", "method": "Plane-wave PAW DFT in our DFT code, at the one k-point (¼, ¼, ¼) and at the film's own fixed lattice. r²SCAN found the structures, with the middle of a smooth cutoff at 330 eV in the searches and then at 540 eV. HSE06, DD-PBE0 and HISS are single points at those structures, at 510 eV. DD-PBE0 has 1/ε∞ = 0.252 of exact exchange, by the film's calculated ε∞, and HISS is a double range-separated hybrid. An even number of electrons was relaxed without spin, and then tested for a lower magnetic state in r²SCAN, but in the hybrids only at saddles with a narrow gap. \"HSE06, relaxed\" is no single point, but has each structure converged again in HSE06. At each charge DFT relaxed starting structures about the site, and for a full shell that stayed there a learned potential proposed more. The lowest form at the site was taken, which needn't be the lowest in the cell. Where hops were searched, it then settled, step by step, into any lower minimum that it reaches with its electrons kept, either over less than 0.2 eV or, if that minimum is no hop away, by a way no higher than its lowest hop. Values are for the settled form unless they say otherwise. H was searched throughout one sphere, of radius 3.5 Å about an O, so its forms lie at different places. At +1 it's a hydroxyl. At −1 it was searched as H⁻ on metal, and separately as a hydroxyl beside two electrons that metals trap within 4.2 Å of the H, and a level takes the lower of those in each method unless it says otherwise. That second search mostly began by drawing two metals together as the O between them made way. It had no learned potential, hops or settling, so how fast its form arises is unknown, and charge 0 wasn't started from it. A hop moves an O or H by over 1.5 Å to another site, or changes what an H is bonded to. It keeps any trapped electrons at every minimum and saddle on its way, and in r²SCAN has a barrier back of at least 0.15 eV. Its barrier is r²SCAN's highest saddle over the start, with no zero-point energy or correction for images. Where it has several, those within 0.1 eV of that one were tested too, and some lower ones, as where its prefactor is large. Its rate adds the waiting time over any of them that lengthens the wait by a quarter or more in some method. An untested one may still be the slowest. A rate is along that one way, and counts no time in any minimum but the start. A hop's end may fall further. A single hop may be undone, so these aren't the activation energies of diffusion. Climbing-image nudged elastic bands (NEBs) ran towards the likeliest neighbouring minima. A saddle was sought at each hump, and any that converged was relaxed down both sides, until saddles, or NEBs with no hump, joined the two ends, or a few rounds had run. The lowest hops found are given, with each sort of end in turn. Rates are from harmonic transition-state theory with quantum modes and no thermal expansion, times Skodje and Truhlar's tunnelling factor for a parabolic barrier. A prefactor is one saddle's rate divided by exp(−barrier/kT), so it includes the zero-point energy, which the barrier leaves out. Every method's rate has r²SCAN's prefactor, in which any other mode within 15 cm⁻¹ of zero counts as 15. The modes are the whole cell's, at the lower cutoff. Structures and charges are r²SCAN's. In, Ga and Zn count as bonded to O within 2.65, 2.35 and 2.5 Å, and to H within 2.45, 2.2 and 2.25. A bond to O is broken or made if it passes that by 0.15 Å on both sides. Coordinates are in Å from the O, the vacant site, the H or the middle of two H.", "film's_making": "The film is modelled by 7 cubic, periodic and stoichiometric cells of 153 atoms, with no surface and no hydrogen of their own. A learned potential cooled each from a melt, at 30 K/ps from 1,900 to 700 K, at no pressure. Most compositions were cooled more slowly, but those like this one then tend to crystallise. 3 more of this film's cells were dropped for beginning to crystallise. r²SCAN relaxed the cells to zero pressure, though a cube keeps a shear stress of about 1 GPa, and aged them: it put a vacancy (neutral, and +2) or a proton at each O, or a hydride beside each metal atom, relaxed, undid that and relaxed again, and kept any form that was over 0.04 eV lower with no O–O or metal–metal bond. A wider search can still find lower ones. A sputtered or ALD film isn't made so, and its structure may differ.", "known_errors": "At 34 sites r²SCAN's search was repeated with twice the effort and another seed. Of their 50 lowest barriers, 37 stayed within 0.05 eV. The rest moved by a median of 24%, and three several-fold, mostly as the defect began in another form. At the full cutoff and with opposite finite differences, 12 hops' r²SCAN prefactors moved by 0.08 of a decade (root mean square; 20%), but the harmonic approximation itself wasn't tested. Converged again in cells eight times as large, in r²SCAN at the lower cutoff, 61 barriers moved by 0.10 eV (root mean square; 12% of their mean), and most where the defect rearranges the film widely. Nine more had saddles whose filled level lay over r²SCAN's conduction edge or within 0.3 eV of it, and at least four of those ionised. Even with their electrons kept at the defect, the nine fell by 25% on average (17% in HSE06 at those structures), and two by over 75%. At the same structures, 31 r²SCAN barriers differed in VASP by 0.05 eV (root mean square; 6%). Against the RPA at the same structures, 36 barriers of defects with H were on average 12% lower in r²SCAN, and 7 to 8% in HSE06 and DD-PBE0, while HISS's scattered by 12%. For 24 of bare vacancies, the root mean square difference was 5% in HSE06 and DD-PBE0, 10% in r²SCAN and 14% in HISS. ", "lab_check": "We found no measurement of single hops in a film, or of H⁻'s, so only H⁺'s long-range diffusion was tested. For H⁺ in crystalline In₂O₃, HSE06's diffusivity at 450 °C was 6 times the measured one, within our bar of 30 times, but its activation energy was 44% (0.21 eV) too high, which misses our bar of 25%. In amorphous InGaZnO₄, HSE06's diffusivity (a geometric mean of eight cells) was off from four measured ones by a factor of 12 (from the logarithms' root mean square), within the bar of 30, being about 12 times too low at 100 °C and 19 times too high at 400. Its activation energy was 54% (0.44 eV) over the slope through those four, which misses the bar of 25%, and the other methods' were 46 to 68% over. The search was widened after the first comparison, in which HSE06 had a factor of 14 and 61%. The four are from one study, by way of a later paper's figure, of films rich in H whose ratio we took to be 1:1:1, and don't lie on one line: deuterium's slope up to 200 °C is 0.89 eV, and H's from 300 °C is 1.29. In crystalline ZnO, where we set no bar as measured slopes disagree, HSE06's diffusivity at 300 °C was about 85 times two measured ones, which traps may lower. Models of films' anneals and transistors' drift that were built on like calculations have missed their tests against measurements.", "cell": {"atoms": "In18 Zn54 O81", "side_Å": 12.36, "film's_density_g/cm³": 6.03}, "site": "cell 4, site 144, an O that was chosen at random, apart from its cell's others", "charges": [{"charge": "+1", "start": {"hydrogen_is": "a hydroxyl", "hydrogen": [{"nearest_O_Å": 0.995, "next_O_Å": 1.72, "between_those_O_Å": 2.64, "nearest_O's_metals": "Zn at 1.99 Å (4 O), Zn at 2.01 Å (4 O), Zn at 2.02 Å (4 O)", "Bader_charge_e": 0.62}]}, "search": "17 relaxations at neighbouring places, 29 NEBs and 34 saddles", "hops": [{"hop": "the proton moves to another O", "saddles_on_the_way": 3, "at_the_highest": "H turns on its O", "H_moves_Å": [3.01], "film's_change": {"furthest_move": "Zn by 1.60 Å", "move_over_0.5_Å": "2 Zn and 3 O", "bonds_broken": "3 Zn–O", "bonds_made": "3 Zn–O"}, "saddle": {"its_unstable_mode_moves_most": "H", "hydrogen": [{"nearest_O_Å": 0.973, "next_O_Å": 2.18, "between_those_O_Å": 2.98, "nearest_O's_metals": "Zn at 1.97 Å (4 O), Zn at 2.05 Å (4 O)", "Bader_charge_e": 0.57}], "atoms_within_3.5_Å_of_the_moving_H_xyz": "H 0.00 0.00 0.00; O -0.84 0.40 0.28; O 1.03 -0.47 -1.86; Zn -2.02 -0.71 -0.84; Zn -0.49 2.19 -0.66; Zn 1.98 -1.35 -0.39; O 0.79 -2.08 1.20; Zn 0.11 -0.89 2.58; O 1.02 2.68 0.50; O -1.19 -2.37 -1.42; O 2.95 -0.12 0.75; Zn -0.37 -3.25 0.25; Zn -0.15 -1.64 -2.90; O -0.38 1.96 -2.72", "imaginary_wavenumber_cm⁻¹": 131}, "end": {"hydrogen_is": "a hydroxyl", "hydrogen": [{"nearest_O_Å": 1.04, "next_O_Å": 1.46, "between_those_O_Å": 2.5, "nearest_O's_metals": "Zn at 2.02 Å (4 O), Zn at 2.04 Å (4 O), Zn at 2.12 Å (4 O)", "Bader_charge_e": 0.62}]}, "end_over_the_start_eV": {"r²SCAN": 0.13, "HSE06": 0.15, "DD-PBE0": 0.15, "HISS": 0.24, "HSE06, relaxed": 0.15}, "barrier_eV": {"r²SCAN": 0.59, "HSE06": 0.65, "DD-PBE0": 0.65, "HISS": 0.73, "HSE06, relaxed": 0.65}, "barrier's_range_across_methods": {"eV": 0.14, "percent_of_their_mean": 22}, "zero-point_change_eV": -0.04, "rates": {"100 °C": {"prefactor_THz": 44.0, "log10_of_the_rate_per_second": {"r²SCAN": 5.7, "HSE06": 4.9, "DD-PBE0": 4.9, "HISS": 3.7, "HSE06, relaxed": 4.9}, "range_in_decades": 1.9, "H's_rate_over_D's": 1.0}, "250 °C": {"prefactor_THz": 42.0, "log10_of_the_rate_per_second": {"r²SCAN": 7.9, "HSE06": 7.4, "DD-PBE0": 7.4, "HISS": 6.6, "HSE06, relaxed": 7.4}, "range_in_decades": 1.4, "H's_rate_over_D's": 1.0}, "400 °C": {"prefactor_THz": 42.0, "log10_of_the_rate_per_second": {"r²SCAN": 9.2, "HSE06": 8.8, "DD-PBE0": 8.8, "HISS": 8.1, "HSE06, relaxed": 8.8}, "range_in_decades": 1.1, "H's_rate_over_D's": 1.0}}}, {"hop": "the proton moves to another O", "saddles_on_the_way": 1, "H_moves_Å": [1.39], "film's_change": {"furthest_move": "Zn by 0.60 Å", "move_over_0.5_Å": "1 Zn and 2 O", "bonds_broken": "1 Zn–O", "bonds_made": "1 Zn–O"}, "saddle": {"its_unstable_mode_moves_most": "H", "hydrogen": [{"nearest_O_Å": 1.234, "next_O_Å": 1.26, "between_those_O_Å": 2.49, "nearest_O's_metals": "Zn at 1.93 Å (4 O), Zn at 2.07 Å (4 O), Zn at 2.13 Å (4 O)", "Bader_charge_e": 0.61}], "atoms_within_3.5_Å_of_the_moving_H_xyz": "H 0.00 0.00 0.00; O 0.77 -0.92 0.29; O -0.77 0.91 -0.41; Zn 0.63 -0.54 2.31; Zn -1.70 -0.13 -1.80; Zn 0.04 -2.49 -0.57; Zn 0.39 1.93 -1.68; Zn 2.28 -0.67 -1.20; O -1.36 -0.47 2.25; Zn -2.37 -1.33 0.79; O 1.34 0.33 -2.64; O -0.80 -1.76 -2.31; Zn -2.57 1.88 -0.14; Zn -1.46 1.44 2.50; O 1.56 1.11 2.69; O 3.38 0.43 -0.03; O 1.46 3.09 -0.46; O -1.77 -3.00 -0.02", "imaginary_wavenumber_cm⁻¹": 1081}, "end": {"hydrogen_is": "a hydroxyl", "hydrogen": [{"nearest_O_Å": 1.0, "next_O_Å": 1.82, "between_those_O_Å": 2.81, "nearest_O's_metals": "Zn at 1.95 Å (4 O), Zn at 2.18 Å (5 O), Zn at 2.20 Å (4 O)", "Bader_charge_e": 0.61}]}, "end_over_the_start_eV": {"r²SCAN": 0.65, "HSE06": 0.73, "DD-PBE0": 0.73, "HISS": 0.88, "HSE06, relaxed": 0.73}, "barrier_eV": {"r²SCAN": 0.83, "HSE06": 0.94, "DD-PBE0": 0.95, "HISS": 1.15, "HSE06, relaxed": 0.94}, "barrier's_range_across_methods": {"eV": 0.32, "percent_of_their_mean": 34}, "zero-point_change_eV": -0.17, "rates": {"100 °C": {"prefactor_THz": 1600.0, "log10_of_the_rate_per_second": {"r²SCAN": 4.1, "HSE06": 2.5, "DD-PBE0": 2.4, "HISS": -0.3, "HSE06, relaxed": 2.6}, "range_in_decades": 4.3, "H's_rate_over_D's": 2.7}, "250 °C": {"prefactor_THz": 540.0, "log10_of_the_rate_per_second": {"r²SCAN": 6.8, "HSE06": 5.7, "DD-PBE0": 5.6, "HISS": 3.7, "HSE06, relaxed": 5.7}, "range_in_decades": 3.1, "H's_rate_over_D's": 2.2}, "400 °C": {"prefactor_THz": 310.0, "log10_of_the_rate_per_second": {"r²SCAN": 8.3, "HSE06": 7.5, "DD-PBE0": 7.4, "HISS": 5.9, "HSE06, relaxed": 7.5}, "range_in_decades": 2.4, "H's_rate_over_D's": 2.0}}}, {"hop": "the proton moves to another O", "saddles_on_the_way": 1, "H_moves_Å": [2.32], "film's_change": {"furthest_move": "Zn by 1.18 Å", "move_over_0.5_Å": "3 Zn, 1 In and 1 O", "bonds_broken": "1 In–O and 3 Zn–O", "bonds_made": "1 In–O and 3 Zn–O"}, "saddle": {"its_unstable_mode_moves_most": "H", "hydrogen": [{"nearest_O_Å": 1.242, "next_O_Å": 1.25, "between_those_O_Å": 2.49, "nearest_O's_metals": "Zn at 2.12 Å (4 O), Zn at 2.14 Å (5 O), In at 2.15 Å (6 O), In at 2.64 Å (6 O)", "Bader_charge_e": 0.61}], "atoms_within_3.5_Å_of_the_moving_H_xyz": "H 0.00 0.00 0.00; O 0.07 0.72 1.01; O -0.26 -0.72 -0.99; Zn -1.09 -0.84 1.85; Zn -2.15 -0.11 -0.92; Zn 1.05 -0.19 -2.42; O 2.16 0.92 -1.22; Zn -1.55 2.06 0.62; In 2.20 0.99 1.14; O -2.51 0.20 1.07; O -2.07 1.81 -1.42; O 2.24 -1.17 1.89; O -0.76 -2.69 1.47; Zn 1.18 -2.68 1.37; Zn -0.96 -2.18 -2.21", "imaginary_wavenumber_cm⁻¹": 1142}, "end": {"hydrogen_is": "a hydroxyl", "hydrogen": [{"nearest_O_Å": 0.968, "next_O_Å": 2.43, "between_those_O_Å": 3.31, "nearest_O's_metals": "Zn at 2.12 Å (5 O), In at 2.22 Å (6 O), In at 2.35 Å (6 O)", "Bader_charge_e": 0.56}]}, "end_over_the_start_eV": {"r²SCAN": 0.05, "HSE06": 0.19, "DD-PBE0": 0.19, "HISS": 0.36, "HSE06, relaxed": 0.19}, "barrier_eV": {"r²SCAN": 0.85, "HSE06": 0.94, "DD-PBE0": 0.95, "HISS": 1.14, "HSE06, relaxed": 0.94}, "barrier's_range_across_methods": {"eV": 0.29, "percent_of_their_mean": 30}, "zero-point_change_eV": -0.17, "rates": {"100 °C": {"prefactor_THz": 6900.0, "log10_of_the_rate_per_second": {"r²SCAN": 4.4, "HSE06": 3.1, "DD-PBE0": 3.0, "HISS": 0.4, "HSE06, relaxed": 3.2}, "range_in_decades": 3.9, "H's_rate_over_D's": 6.0}, "250 °C": {"prefactor_THz": 1300.0, "log10_of_the_rate_per_second": {"r²SCAN": 6.9, "HSE06": 6.0, "DD-PBE0": 5.9, "HISS": 4.1, "HSE06, relaxed": 6.1}, "range_in_decades": 2.8, "H's_rate_over_D's": 3.2}, "400 °C": {"prefactor_THz": 610.0, "log10_of_the_rate_per_second": {"r²SCAN": 8.4, "HSE06": 7.7, "DD-PBE0": 7.7, "HISS": 6.2, "HSE06, relaxed": 7.8}, "range_in_decades": 2.2, "H's_rate_over_D's": 2.4}}}]}, {"charge": "−1", "start": {"hydrogen_is": "H on metal", "hydrogen": [{"nearest_O_Å": 2.414, "its_metals": "Zn at 1.69 Å (3 O), In at 1.87 Å (5 O)", "Bader_charge_e": -0.41}]}, "search": "22 relaxations at neighbouring places, 14 NEBs and 19 saddles", "ionising": "It can give electrons to the conduction band, as it becomes a hydroxyl. In r²SCAN the lowest such way found has its top 0.64 eV over the start. That is only an upper bound, and has no rate, since the band lies well over its true edge at this k-point. That way is lower than any hop that was found at this charge, so in r²SCAN it would probably ionise first.", "hops": [{"hop": "H moves among the metals", "saddles_on_the_way": 2, "H_moves_Å": [2.28], "film's_change": {"furthest_move": "O by 0.87 Å", "move_over_0.5_Å": "2 O and 1 Zn", "bonds_broken": "1 Zn–O", "bonds_made": "1 In–O and 2 Zn–O"}, "saddle": {"its_unstable_mode_moves_most": "H", "hydrogen": [{"nearest_O_Å": 2.092, "its_metals": "Zn at 1.58 Å (4 O), In at 2.35 Å (5 O)", "Bader_charge_e": -0.38}], "atoms_within_3.5_Å_of_the_moving_H_xyz": "H 0.00 0.00 0.00; Zn 0.51 -0.58 -1.38; O -1.11 0.86 1.55; In -1.96 -1.00 0.82; O -0.70 -2.39 -0.27; O 2.36 0.38 -1.11; In 2.60 0.08 0.91; O -0.36 0.55 -2.82; Zn 0.20 0.74 2.89; Zn -1.29 1.99 -1.88; O -0.08 2.96 -0.66; O 1.75 -0.47 2.69; O 1.31 -2.22 -2.18; In 2.04 2.54 -0.99; Zn -0.46 3.12 1.30; O -2.96 1.53 -0.92; O 2.66 -2.21 0.46", "imaginary_wavenumber_cm⁻¹": 283}, "end": {"hydrogen_is": "H on metal", "hydrogen": [{"nearest_O_Å": 2.281, "its_metals": "Zn at 1.66 Å (4 O), In at 1.99 Å (5 O)", "Bader_charge_e": -0.42}]}, "end_over_the_start_eV": {"r²SCAN": 0.45, "HSE06": 0.55, "DD-PBE0": 0.55, "HISS": 0.73, "HSE06, relaxed": 0.55}, "barrier_eV": {"r²SCAN": 0.65, "HSE06": 0.77, "DD-PBE0": 0.77, "HISS": 0.93, "HSE06, relaxed": 0.76}, "barrier's_range_across_methods": {"eV": 0.28, "percent_of_their_mean": 36}, "zero-point_change_eV": -0.08, "rates": {"100 °C": {"prefactor_THz": 180.0, "log10_of_the_rate_per_second": {"HSE06": 3.8, "DD-PBE0": 3.8, "HISS": 1.6, "HSE06, relaxed": 4.0}, "range_in_decades": 2.4, "H's_rate_over_D's": 1.4}, "250 °C": {"prefactor_THz": 140.0, "log10_of_the_rate_per_second": {"HSE06": 6.7, "DD-PBE0": 6.7, "HISS": 5.1, "HSE06, relaxed": 6.8}, "range_in_decades": 1.7, "H's_rate_over_D's": 1.3}, "400 °C": {"prefactor_THz": 120.0, "log10_of_the_rate_per_second": {"HSE06": 8.3, "DD-PBE0": 8.3, "HISS": 7.1, "HSE06, relaxed": 8.4}, "range_in_decades": 1.3, "H's_rate_over_D's": 1.3}}, "notes": ["At the saddle, in r²SCAN, the highest filled level lies over the conduction edge or within 0.3 eV of it, so in a larger cell the band may take its electrons."]}, {"hop": "H moves among the metals", "saddles_on_the_way": 1, "H_moves_Å": [2.85], "film's_change": {"furthest_move": "O by 1.22 Å", "move_over_0.5_Å": "2 O and 2 Zn", "bonds_broken": "2 Zn–O", "bonds_made": "1 Zn–O"}, "saddle": {"its_unstable_mode_moves_most": "H", "hydrogen": [{"nearest_O_Å": 2.282, "its_metals": "Zn at 1.73 Å (4 O), Zn at 1.74 Å (4 O)", "Bader_charge_e": -0.42}], "atoms_within_3.5_Å_of_the_moving_H_xyz": "H 0.00 0.00 0.00; Zn -0.31 0.79 -1.51; Zn 1.51 0.70 0.52; O 0.82 -0.78 1.98; O 0.86 2.19 -0.84; O -2.22 0.44 -1.09; Zn -0.31 -2.24 1.18; O 2.57 -0.85 -0.26; Zn -2.49 -1.20 -0.20; O -2.16 -0.65 1.78; O 0.52 -0.26 -2.87; In -0.72 0.39 2.97; O -1.51 -2.86 -0.19; Zn 2.32 -0.48 -2.27; Zn -2.77 2.09 -0.21", "imaginary_wavenumber_cm⁻¹": 129}, "end": {"hydrogen_is": "H on metal", "hydrogen": [{"nearest_O_Å": 2.534, "its_metals": "Zn at 1.70 Å (3 O), Zn at 1.91 Å (4 O)", "Bader_charge_e": -0.45}]}, "end_over_the_start_eV": {"r²SCAN": 0.55, "HSE06": 0.62, "DD-PBE0": 0.62, "HISS": 0.8, "HSE06, relaxed": 0.62}, "barrier_eV": {"r²SCAN": 0.77, "HSE06": 0.88, "DD-PBE0": 0.89, "HISS": 1.04, "HSE06, relaxed": 0.88}, "barrier's_range_across_methods": {"eV": 0.26, "percent_of_their_mean": 30}, "zero-point_change_eV": -0.07, "rates": {"100 °C": {"prefactor_THz": 38.0, "log10_of_the_rate_per_second": {"HSE06": 1.7, "DD-PBE0": 1.6, "HISS": -0.4, "HSE06, relaxed": 1.7}, "range_in_decades": 2.2, "H's_rate_over_D's": 1.2}, "250 °C": {"prefactor_THz": 29.0, "log10_of_the_rate_per_second": {"HSE06": 5.0, "DD-PBE0": 4.9, "HISS": 3.5, "HSE06, relaxed": 5.0}, "range_in_decades": 1.6, "H's_rate_over_D's": 1.2}, "400 °C": {"prefactor_THz": 26.0, "log10_of_the_rate_per_second": {"HSE06": 6.8, "DD-PBE0": 6.8, "HISS": 5.6, "HSE06, relaxed": 6.8}, "range_in_decades": 1.2, "H's_rate_over_D's": 1.1}}, "notes": ["At the saddle, in r²SCAN, the highest filled level lies over the conduction edge or within 0.3 eV of it, so in a larger cell the band may take its electrons."]}]}], "note_on_the_runs": "A run of rough relaxations has up to four, with the time of all and the steps of the longest.", "run_times": ["rough r²SCAN relaxations of a search, in our DFT code, 11 runs (154 atoms): 95 to 453 s each on 8 vCPUs (AMD EPYC).", "rough r²SCAN bands, with their saddles and descents, in our DFT code, 43 runs (154 atoms): 108 to 1,877 s each on 8 vCPUs (AMD EPYC, Intel Xeon).", "r²SCAN saddle search and single point, in our DFT code, 6 runs (154 atoms): 163 to 274 s each on 8 vCPUs (AMD EPYC, Intel Xeon).", "single points in HSE06, DD-PBE0, HISS, with the search for lower states, in our DFT code, 10 runs (154 atoms): 34 to 83 s each on one H200.", "HSE06 saddle search and single point, in our DFT code, 5 runs (154 atoms): 23 to 24 s each on one H200.", "r²SCAN relaxation and single point, in our DFT code, 5 runs (154 atoms): 113 to 141 s each on 8 vCPUs (AMD EPYC).", "HSE06 relaxation and single point, in our DFT code, 5 runs (154 atoms): 18 to 20 s each on one H200.", "the whole cell's rough r²SCAN force constants, by finite differences, in our DFT code, 6 runs (154 atoms): 135 to 154 s each on one H200.", "the whole cell's rough r²SCAN force constants, by finite differences, in our DFT code (154 atoms): 155 s on one H100."]}